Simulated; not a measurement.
{"series": "Exchange of hydroxide, oxide or water for L, with a charge of −1, and a proton, to give Hf(IV) with 2 × L, at a net charge of 0", "what_changes": "the ligand L", "about": "These values are gathered from the members' own records, and the series may have further members that aren't given here. A pair of members is compared in the methods that have both. The methods disagree on it if two put it in opposite orders, each by more than any stated margin, and it's otherwise too close to tell if one is within that margin. Signs are counted likewise. A percentage is null where the mean size is within the margin. Agreement between methods doesn't show that they're right.", "quantities": [{"quantity": "log₁₀ K of exchange, with 12 outer waters", "methods_and_checks": ["Single points in def2-TZVPD and SMD water, with any CCSD(T) in a local approximation (DLPNO) and near its basis limit, on B3LYP-D4's structures and vibrations of the lowest forms that a learned potential proposed, at 25 °C. Any CCSD(T) has ωB97M-V's outer waters. All methods share their arrangements, which scatter by about 6 kJ/mol a solute, so small differences between members may be chance. We found too few measured constants of this sort to check it. As a rough guide, this is the check of our binding constants. Against 553 binding constants that were measured, or follow from measured constants, ωB97M-V's values with 12 outer waters were 2.5 powers of ten off on average (50% of their mean size), with a mean error of +1.8."], "members": [{"member": "chloride, as Cl⁻", "note": "[HfCl(OH)₃(H₂O)₂] + Cl⁻ + H⁺ ⇌ [HfCl₂(OH)₂(H₂O)₂] + H₂O.", "ωB97M-V": -0.4, "PBE0-D3(BJ)": -1.1, "r²SCAN-D4": -2.4, "CCSD(T)": 0.9}, {"member": "sulfate, as HSO₄⁻", "note": "[Hf(SO₄)(OH)₂(H₂O)₃] + HSO₄⁻ + H⁺ ⇌ [Hf(SO₄)₂(H₂O)₄] + H₂O.", "ωB97M-V": 11.5, "PBE0-D3(BJ)": 8.7, "r²SCAN-D4": 9.2}], "agreement": {"margin": 0.5, "all methods": {"on_each_member's_sign": {"agree": 1, "disagree": 1}, "on_each_pair's_order": {"agree": 1, "disagree": 0}}, "PBE0-D3(BJ) against ωB97M-V": {"on_each_member's_sign": {"agree": 1, "disagree": 0, "too_close_to_tell": 1}, "on_each_pair's_order": {"agree": 1, "disagree": 0}, "mean_difference": -1.75, "mean_absolute_difference_as_percent_of_the_mean_size": 29.4, "mean_absolute_difference_in_changes_between_members_as_percent_of_their_mean_size": 17.6}, "r²SCAN-D4 against ωB97M-V": {"on_each_member's_sign": {"agree": 1, "disagree": 0, "too_close_to_tell": 1}, "on_each_pair's_order": {"agree": 1, "disagree": 0}, "mean_difference": -2.15, "mean_absolute_difference_as_percent_of_the_mean_size": 36.1, "mean_absolute_difference_in_changes_between_members_as_percent_of_their_mean_size": 2.5}}}, {"quantity": "log₁₀ K of exchange, with no outer waters", "methods_and_checks": ["Single points in def2-TZVPD and SMD water, with any CCSD(T) in a local approximation (DLPNO) and near its basis limit, on B3LYP-D4's structures and vibrations of the lowest forms that a learned potential proposed, at 25 °C. Each species' form was chosen by ωB97M-V, allowing for outer waters, and so needn't be its lowest without them, or in another method. We found too few measured constants of this sort to check it. As a rough guide, this is the check of our binding constants. Against 553 binding constants that were measured, or follow from measured constants, ωB97M-V's values with no outer waters were 9.3 powers of ten off on average (185% of their mean size), with a mean error of +9.3."], "members": [{"member": "chloride, as Cl⁻", "note": "[HfCl(OH)₃(H₂O)₂] + Cl⁻ + H⁺ ⇌ [HfCl₂(OH)₂(H₂O)₂] + H₂O.", "ωB97M-V": 6.1, "PBE0-D3(BJ)": 9.5, "r²SCAN-D4": 8.1, "LC-ωPBE-D3(BJ)": 9.6, "CCSD(T)": 9.1}, {"member": "sulfate, as HSO₄⁻", "note": "[Hf(SO₄)(OH)₂(H₂O)₃] + HSO₄⁻ + H⁺ ⇌ [Hf(SO₄)₂(H₂O)₄] + H₂O.", "ωB97M-V": 6.0, "PBE0-D3(BJ)": 6.2, "r²SCAN-D4": 6.4, "LC-ωPBE-D3(BJ)": 8.0}], "agreement": {"margin": 0.5, "all methods": {"on_each_member's_sign": {"agree": 2, "disagree": 0}, "on_each_pair's_order": {"agree": 0, "disagree": 0, "too_close_to_tell": 1}}, "PBE0-D3(BJ) against ωB97M-V": {"on_each_member's_sign": {"agree": 2, "disagree": 0}, "on_each_pair's_order": {"agree": 0, "disagree": 0, "too_close_to_tell": 1}, "mean_difference": 1.8, "mean_absolute_difference_as_percent_of_the_mean_size": 29.8, "mean_absolute_difference_in_changes_between_members_as_percent_of_their_mean_size": null}, "r²SCAN-D4 against ωB97M-V": {"on_each_member's_sign": {"agree": 2, "disagree": 0}, "on_each_pair's_order": {"agree": 0, "disagree": 0, "too_close_to_tell": 1}, "mean_difference": 1.2, "mean_absolute_difference_as_percent_of_the_mean_size": 19.8, "mean_absolute_difference_in_changes_between_members_as_percent_of_their_mean_size": null}, "LC-ωPBE-D3(BJ) against ωB97M-V": {"on_each_member's_sign": {"agree": 2, "disagree": 0}, "on_each_pair's_order": {"agree": 0, "disagree": 0, "too_close_to_tell": 1}, "mean_difference": 2.75, "mean_absolute_difference_as_percent_of_the_mean_size": 45.5, "mean_absolute_difference_in_changes_between_members_as_percent_of_their_mean_size": null}}}, {"quantity": "the product's shortest bond from the centre to that ligand, in Å", "methods_and_checks": ["B3LYP-D4 in C-PCM water, with no outer waters. Each species' form was chosen by ωB97M-V, allowing for outer waters, and so needn't be its lowest without them, or in another method."], "members": [{"member": "chloride, as Cl⁻", "note": "In [HfCl₂(OH)₂(H₂O)₂].", "B3LYP-D4": 2.498}, {"member": "sulfate, as HSO₄⁻", "note": "In [Hf(SO₄)₂(H₂O)₄].", "B3LYP-D4": 2.167}]}]}